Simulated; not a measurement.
{"formula": "Mg2RhCu3", "space_group": "R-3m", "property": "orbital make-up of the electronic states", "method": {"name": "r²SCAN, with Löwdin's projections of the states", "program": "our DFT code", "known_error": "In our tests on 61 crystals, our DFT code and VASP agreed within 0.05 eV on a centre and 1 point on a share nine times in ten, but another choice of orbitals often changes a share by 10 to 60% of itself, and typically moves a centre by 0.1 eV, or by 0.3 for an early metal's d and 0.7 for a metal's p."}, "notes": ["Our DFT code projects the states on free atoms' orbitals, made orthogonal by Löwdin's method, and our own script averages over energy, so counts and shares are approximate.", "A shell's centre is the mean energy of the middle 80% of its filled states, over all its element's atoms, and its marks are the means around their 10% and 90% points. Its count includes its share of the bonds, so a formally empty shell has one too.", "Energies are from the Fermi level, and states are counted down to −12 eV. A shell may have gaps between its marks, so its centre is a mean and needn't be a level. Weight in a distant band can pull a mark far out, and the centre too.", "Densities of states are of both spins, and are converged to about 5%, except beside narrow peaks and in dips. Those at the Fermi level are averaged over about 0.1 eV, so beside a steep edge they take in its tail."], "caution": "Some of these results are doubtful; see the notes after them.", "structure": {"cell": {"a": 4.829, "c": 12.87}, "sites": [["Mg", "6c", 0, 0, 0.3732], ["Rh", "3a", 0, 0, 0], ["Cu", "9d", 0.5, 0, 0.5]], "relaxed_in": "r²SCAN", "starting_structure": "a calculated one from the Alexandria database"}, "values": {"filled_shells": {"Rh 4d": {"electrons_per_atom": 8.8, "centre_eV": -2.13, "lower_mark_eV": -4.2, "upper_mark_eV": -0.8}, "Cu 3d": {"electrons_per_atom": 9.8, "centre_eV": -2.97, "lower_mark_eV": -4.2, "upper_mark_eV": -1.6}}, "states_at_the_fermi_level_per_eV_per_atom": 0.41, "mean_states_per_eV_per_atom_in_ranges_from_the_fermi_level": {"−1.5 to 0 eV": 0.87, "−0.3 to 0 eV": 0.43, "0 to 0.3 eV": 0.38, "0 to 1.5 eV": 0.34}, "shares_at_the_fermi_level_percent": {"Rh 4d": 20, "Cu 3d": 16, "the rest": 63}, "states_at_the_fermi_level_per_eV_per_atom_of_its_element": {"Rh 4d": 0.5, "Cu 3d": 0.13}}, "ground_state": {"method": "r²SCAN", "program": "our DFT code", "energy_above_hull_meV_per_atom": 14, "magnetic_order": "none"}, "notes_on_the_results": {"notes": ["Within 1.5 eV of the Fermi level the density of states, per eV and atom and averaged over about 0.1 eV, is highest (1.69) at −1.35 eV. Within 1.5 eV of the Fermi level it is lowest (0.26) at +0.70 eV.", "The rest of the states lies in shells that aren't named, such as most elements' outer s, or in no orbital, as between the atoms. At the Fermi level it is so large that the named shells are a poor description. Most metals' empty p shells aren't projected on, so their neighbours' counts and shares take in part of that weight."]}, "run_times": {"this_property": ["Our DFT code, r²SCAN single point with density of states (6 atoms, 9×9×9 k-mesh, 17×17×17 k-mesh for the density of states): 16 s on 16 vCPUs (AMD EPYC)."]}}